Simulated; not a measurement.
{"material": "Rh₂Si on InAlP₂(110)", "family": "semiconductors under one contact", "design": {"semiconductor": "InAlP2", "face": "(110)", "contact": "Rh2Si"}, "name": "Rh₂Si on InAlP₂(110)", "semiconductor": "InAlP2", "semiconductor_face": "(110)", "contact": "Rh2Si", "contact_structure": "Co₂Si type", "contact_space_group": "Pnma", "spin": "none, so any magnetic order is left out", "terminating_element": null, "segregated_element": null, "method": "Periodic cells of alternating semiconductor and contact, each with two interfaces and its own orientation of the contact, which takes the strain. The learned potential PET-MAD chose each cell's endings and arrangement. Our DFT code then relaxed all but the semiconductor's middle in r²SCAN (PAW, 480 eV). A barrier joins r²SCAN's Fermi level to the bulk's HSE06 band edges through the electrostatic potential in that middle, with spin–orbit coupling in the valence edge. It and the interface energy are means of the cell's two interfaces. The interface energy is against the bulk semiconductor and the strained contact, whose strain energy is the learned potential's, at the chemical potentials given, which are in the middle of any range that is left free, and against the pure element for any added atoms. That with no reservoir has each cell at the potentials that favour it least, of those that the two crystals allow with the difference between the two mixed elements held as given. A relaxation has settled once its forces are under 0.12 eV/Å and the next step promises under 0.03 eV, or once they are under 0.35 eV/Å and two steps have gained under 0.03 eV.", "check_against_measurements": {"summary": "The calculated electron barriers were compared with 84 published values, for cleanly laid metals and a few silicides on 16 semiconductors, and their difference between two semiconductors under one contact was 0.42 eV off (root mean square), or 0.38 eV without two partly finished cases. Diamond, SiC, GaN and ZnO were then set aside, as their barriers had been 0.6 to 1.2 eV off in separate checks of changing the contact, and on the other eleven it was 0.30 eV off, against 0.58 eV for predicting none, with barriers that were 0.16 eV too low on average, and nearly 0.4 eV on ZnS, ZnTe and CdTe. The difference between two contacts on one III–V crystal was worse than predicting none, and so was that between two nitrides or other such compounds on Si or Ge. On Ge, counting a later comparison, six of the seven contacts that were calculated under 0.35 eV measure 0.49 to 0.60. The ordered alloys, InAs, GaSb, AlSb, AlP, BP, BAs, BeTe, CdSe, the polar faces of CdS, compound contacts on any of these but Si and Ge, hole barriers, interface energies and the effect of changing the face are unchecked.", "properties": {"electron barrier": {"bar": "missed, with an error in a change of 0.42 eV, against a bar of 0.40 and 1.50 for predicting no change, once two partly finished cases are counted", "least_change_taken_as_resolved": "0.45 eV"}}, "failed": {"a barrier's change between two contacts on one III–V crystal": "an error in a change of 0.22 eV, against a bar of 0.40 and 0.17 for predicting no change", "a barrier's change between two nitrides or other such compounds on Si or Ge": "an error in a change of 0.36 eV, against a bar of 0.40 and 0.26 for predicting no change"}}, "notes": ["every interface is clean and at 0 K; the search lets the outer 3 to 4 Å of each crystal mix, which for a reactive metal can take up most or all of the contact, as that may be only 11 Å thick", "the search is short and can miss the lowest arrangement, and the barriers have no image lowering or band bending", "the k-mesh is shifted to leave out the zone's centre, so states at a band's very edge aren't sampled; a negative barrier means that the Fermi level lies in the band, and its size is rough", "VASP supplied the band edges' small steps from the k-mesh to the true extrema, and the spin–orbit shift", "the two mixed elements' chemical potentials differ as the energies of formation of InP and AlP do, or as nearly as the contact allows", "InAlP₂ is an ordered crystal, which stands for the alloy with equal parts"], "caution": "Some of these results are doubtful; see the notes after them.", "electron_barrier_eV": 0.9, "hole_barrier_eV": 1.34, "hse06_band_gap_eV": 2.23, "interface_energy_J_per_m2": 0.49, "interface_energy_with_no_reservoir_J_per_m2": 0.8, "values_are": "means over the cells", "cells_without_a_result": 0, "barrier_standard_error_eV": 0.21, "barrier_standard_error_is": "from these cells' scatter", "chemical_potentials_against_the_elements_eV": {"In": -0.36, "Al": -1.1, "P": -0.36, "Rh": -0.56, "Si": -1.12}, "cells": [{"contact_face": "(001)", "contact_strains_percent": [4.3, 2.3], "area_angstrom2": 45.7, "formula": "Al12In14P26Rh32Si16", "electron_barrier_eV": 0.69, "hole_barrier_eV": 1.54, "interface_energy_J_per_m2": 0.28, "k_mesh": [4, 4, 1], "largest_force_eV_per_angstrom": 0.061, "relaxation_settled": true, "thickest_mixed_layer_angstrom": 0.0, "contact_atoms": 48, "contact_atoms_over_3.6_angstrom_from_the_semiconductors": 28, "structure_from_the_learned_potential": {"lattice_angstrom": [[4.012, 5.692, 0.0], [-4.012, 5.692, 0.0], [-0.023, 2.835, 39.932]], "species": ["Rh", "Rh", "Si", "Si", "Rh", "Rh", "Si", "Si", "Rh", "Rh", "Rh", "Rh", "In", "In", "P", "P", "P", "P", "Al", "Al", "In", "In", "P", "P", "Al", "P", "Al", "P", "In", "In", "P", "P", "Al", "P", "Al", "P", "In", "In", "P", "P", "Al", "P", "Al", "P", "In", "In", "P", "P", "Al", "P", "Al", "P", "P", "P", "In", "In", "Al", "Al", "P", "P", "P", "P", "In", "In", "Rh", "Rh", "Rh", "Rh", "Si", "Si", "Rh", "Rh", "Si", "Si", "Rh", "Rh", "Rh", "Rh", "Si", "Si", "Rh", "Rh", "Rh", "Rh", "Si", "Si", "Rh", "Rh", "Rh", "Rh", "Si", "Si", "Rh", "Rh", "Rh", "Rh", "Si", "Si", "Rh", "Rh"], "cartesian_positions_angstrom": [[0.012, 5.154, -15.874], [0.012, 10.846, -15.874], [-1.996, 3.726, -15.505], [2.016, 3.726, -15.505], [2.017, 7.148, -15.152], [-1.995, 7.147, -15.152], [0.009, 6.396, -13.937], [0.008, 0.704, -13.937], [0.01, 3.035, -13.872], [0.01, 8.727, -13.872], [2.015, 4.962, -13.46], [-1.997, 4.962, -13.46], [-1.996, 7.941, -12.317], [2.015, 7.941, -12.316], [0.008, 4.74, -12.218], [0.008, 10.432, -12.218], [-1.997, 6.97, -10.01], [2.015, 6.97, -10.01], [0.008, 11.358, -10.013], [0.008, 5.666, -10.013], [-2.002, 8.542, -8.017], [2.01, 8.542, -8.017], [0.005, 10.079, -8.022], [0.005, 4.386, -8.022], [-4.012, 5.692, -6.018], [-2.006, 6.986, -6.018], [0.0, 5.692, -6.018], [2.006, 6.986, -6.018], [2.006, 2.846, -4.012], [-2.006, 2.846, -4.012], [0.0, 10.09, -4.012], [0.0, 4.398, -4.012], [-4.012, 5.692, -2.006], [-2.006, 6.986, -2.006], [0.0, 5.692, -2.006], [2.006, 6.986, -2.006], [2.006, 2.846, 0.0], [-2.006, 2.846, 0.0], [0.0, 10.09, 0.0], [0.0, 4.398, 0.0], [-4.012, 5.692, 2.006], [-2.006, 6.986, 2.006], [0.0, 5.692, 2.006], [2.006, 6.986, 2.006], [2.006, 2.846, 4.012], [-2.006, 2.846, 4.012], [0.0, 10.09, 4.012], [0.0, 4.398, 4.012], [-4.012, 5.692, 6.018], [-2.006, 6.986, 6.018], [0.0, 5.692, 6.018], [2.006, 6.986, 6.018], [-0.005, 10.074, 8.018], [-0.005, 4.382, 8.018], [2.0, 8.538, 8.019], [-2.012, 8.538, 8.019], [-0.007, 5.656, 10.013], [-0.007, 11.348, 10.013], [-2.012, 6.96, 10.008], [1.999, 6.96, 10.008], [-0.012, 4.733, 12.217], [-0.012, 10.425, 12.217], [1.997, 7.934, 12.314], [-2.014, 7.933, 12.314], [-2.015, 4.953, 13.46], [1.996, 4.953, 13.461], [-0.008, 8.722, 13.875], [-0.007, 3.03, 13.875], [-0.01, 6.387, 13.94], [-0.01, 0.695, 13.94], [-2.014, 7.138, 15.152], [1.998, 7.138, 15.152], [-2.01, 3.718, 15.505], [2.001, 3.717, 15.505], [-0.005, 10.842, 15.88], [-0.004, 5.15, 15.88], [-0.009, 8.167, 16.859], [-0.009, 2.475, 16.859], [1.995, 6.661, 17.445], [-2.017, 6.662, 17.445], [1.998, 4.321, 17.726], [-2.014, 4.321, 17.726], [-0.011, 0.317, 18.682], [-0.011, 6.009, 18.682], [-0.008, 9.342, 18.955], [-0.008, 3.65, 18.955], [1.996, 7.843, 19.493], [-2.016, 7.843, 19.493], [1.995, 4.998, 20.438], [-2.017, 4.998, 20.438], [-0.011, 0.804, 20.976], [-0.012, 6.496, 20.976], [-0.011, 8.854, 21.25], [-0.011, 3.162, 21.25], [1.993, 7.167, 22.207], [-2.019, 7.167, 22.207], [1.994, 3.817, 22.486], [-2.018, 3.817, 22.486], [-0.014, 11.012, 23.07], [-0.014, 5.32, 23.07]]}, "structure_relaxed_in_r2scan": {"lattice_angstrom": [[4.012, 5.692, 0.0], [-4.012, 5.692, 0.0], [-0.018, 2.841, 39.968]], "species": ["Rh", "Rh", "Si", "Si", "Rh", "Rh", "Si", "Si", "Rh", "Rh", "Rh", "Rh", "In", "In", "P", "P", "P", "P", "Al", "Al", "In", "In", "P", "P", "Al", "P", "Al", "P", "In", "In", "P", "P", "Al", "P", "Al", "P", "In", "In", "P", "P", "Al", "P", "Al", "P", "In", "In", "P", "P", "Al", "P", "Al", "P", "P", "P", "In", "In", "Al", "Al", "P", "P", "P", "P", "In", "In", "Rh", "Rh", "Rh", "Rh", "Si", "Si", "Rh", "Rh", "Si", "Si", "Rh", "Rh", "Rh", "Rh", "Si", "Si", "Rh", "Rh", "Rh", "Rh", "Si", "Si", "Rh", "Rh", "Rh", "Rh", "Si", "Si", "Rh", "Rh", "Rh", "Rh", "Si", "Si", "Rh", "Rh"], "cartesian_positions_angstrom": [[0.008, 5.164, -15.924], [0.008, 10.856, -15.924], [-1.998, 3.696, -15.523], [2.014, 3.696, -15.523], [2.014, 7.098, -15.16], [-1.998, 7.098, -15.16], [0.008, 6.378, -13.97], [0.008, 0.686, -13.97], [0.007, 3.047, -13.902], [0.007, 8.739, -13.902], [2.013, 4.902, -13.401], [-1.999, 4.902, -13.401], [-1.999, 7.914, -12.354], [2.013, 7.914, -12.355], [0.006, 4.738, -12.218], [0.006, 10.43, -12.218], [-2.001, 6.969, -10.019], [2.01, 6.969, -10.019], [0.004, 11.356, -10.0], [0.004, 5.664, -10.0], [-2.003, 8.537, -8.029], [2.008, 8.537, -8.029], [0.002, 10.076, -8.006], [0.002, 4.384, -8.006], [-4.012, 5.692, -6.018], [-2.006, 6.986, -6.018], [0.0, 5.692, -6.018], [2.006, 6.986, -6.018], [2.006, 2.846, -4.012], [-2.006, 2.846, -4.012], [0.0, 10.09, -4.012], [0.0, 4.398, -4.012], [-4.012, 5.692, -2.006], [-2.006, 6.986, -2.006], [0.0, 5.692, -2.006], [2.006, 6.986, -2.006], [2.006, 2.846, 0.0], [-2.006, 2.846, 0.0], [0.0, 10.09, 0.0], [0.0, 4.398, 0.0], [-4.012, 5.692, 2.006], [-2.006, 6.986, 2.006], [0.0, 5.692, 2.006], [2.006, 6.986, 2.006], [2.006, 2.846, 4.012], [-2.006, 2.846, 4.012], [0.0, 10.09, 4.012], [0.0, 4.398, 4.012], [-4.012, 5.692, 6.018], [-2.006, 6.986, 6.018], [0.0, 5.692, 6.018], [2.006, 6.986, 6.018], [-0.003, 10.075, 8.004], [-0.003, 4.383, 8.004], [2.003, 8.537, 8.027], [-2.009, 8.537, 8.027], [-0.005, 5.663, 9.995], [-0.005, 11.355, 9.995], [-2.011, 6.967, 10.014], [2.001, 6.967, 10.014], [-0.008, 4.734, 12.211], [-0.008, 10.426, 12.211], [1.999, 7.911, 12.348], [-2.013, 7.911, 12.348], [-2.013, 4.897, 13.393], [1.998, 4.897, 13.393], [-0.008, 8.735, 13.895], [-0.007, 3.043, 13.895], [-0.008, 6.374, 13.962], [-0.008, 0.682, 13.962], [-2.014, 7.093, 15.151], [1.998, 7.093, 15.151], [-2.014, 3.692, 15.515], [1.998, 3.692, 15.515], [-0.008, 10.852, 15.915], [-0.008, 5.16, 15.915], [-0.008, 8.162, 16.841], [-0.008, 2.47, 16.841], [1.997, 6.667, 17.467], [-2.014, 6.667, 17.467], [1.998, 4.306, 17.738], [-2.014, 4.306, 17.738], [-0.009, 0.339, 18.683], [-0.009, 6.031, 18.683], [-0.008, 9.34, 18.962], [-0.008, 3.648, 18.962], [1.997, 7.866, 19.512], [-2.015, 7.866, 19.512], [1.997, 5.019, 20.446], [-2.015, 5.019, 20.446], [-0.009, 0.802, 20.997], [-0.009, 6.494, 20.997], [-0.009, 8.876, 21.275], [-0.009, 3.184, 21.275], [1.996, 7.152, 22.221], [-2.015, 7.152, 22.221], [1.996, 3.821, 22.492], [-2.015, 3.821, 22.492], [-0.01, 11.008, 23.118], [-0.01, 5.316, 23.118]]}}, {"contact_face": "(011)", "contact_strains_percent": [4.3, -3.8], "area_angstrom2": 45.7, "formula": "Al12In12P26Rh37Si16", "electron_barrier_eV": 1.1, "hole_barrier_eV": 1.13, "interface_energy_J_per_m2": 0.7, "rough_electron_barriers_at_the_semiconductors_upper_and_lower_faces_from_the_field_in_its_middle_eV": [0.98, 1.23], "k_mesh": [6, 4, 1], "largest_force_eV_per_angstrom": 0.081, "relaxation_settled": true, "thickest_mixed_layer_angstrom": 0.0, "contact_atoms": 53, "contact_atoms_over_3.6_angstrom_from_the_semiconductors": 34, "structure_from_the_learned_potential": {"lattice_angstrom": [[0.0, 5.692, 0.0], [-8.024, 0.0, 0.0], [-0.865, 0.604, 40.166]], "species": ["Rh", "Rh", "Si", "Si", "Si", "Si", "Rh", "Rh", "Rh", "Rh", "Rh", "Rh", "P", "P", "P", "P", "Al", "Al", "In", "In", "P", "P", "Al", "P", "Al", "P", "In", "In", "P", "P", "Al", "P", "Al", "P", "In", "In", "P", "P", "Al", "P", "Al", "P", "In", "In", "P", "P", "Al", "P", "Al", "P", "P", "P", "In", "In", "Al", "Al", "P", "P", "P", "P", "In", "In", "Rh", "Rh", "Rh", "Rh", "Rh", "Rh", "Si", "Rh", "Si", "Si", "Si", "Rh", "Rh", "Rh", "Rh", "Rh", "Rh", "Rh", "Rh", "Si", "Si", "Si", "Si", "Rh", "Rh", "Rh", "Rh", "Rh", "Rh", "Rh", "Rh", "Si", "Si", "Si", "Si", "Rh", "Rh", "Rh", "Rh", "Rh", "Rh"], "cartesian_positions_angstrom": [[-6.437, 1.699, -14.673], [-2.415, 0.58, -14.659], [-2.19, 3.921, -14.598], [-6.196, 4.06, -14.587], [-0.426, 1.018, -13.536], [-4.458, 1.232, -13.534], [-0.222, 3.356, -13.486], [-4.22, 4.611, -13.476], [-6.71, 5.579, -12.375], [-2.686, 2.36, -12.35], [-5.699, 2.726, -11.998], [-1.549, 5.233, -11.975], [-7.783, 3.776, -11.363], [-3.91, 3.981, -11.378], [-2.107, 1.341, -10.294], [-5.952, 1.245, -10.232], [-0.023, 5.817, -10.001], [-3.977, 5.681, -9.77], [-6.066, 2.79, -8.113], [-1.96, 2.82, -8.109], [-8.019, 4.437, -8.03], [-4.018, 4.295, -7.886], [-4.012, 0.0, -6.018], [-6.018, 1.294, -6.018], [-8.024, 0.0, -6.018], [-2.006, 1.294, -6.018], [-6.018, 2.846, -4.012], [-2.006, 2.846, -4.012], [-4.012, 4.398, -4.012], [-8.024, 4.398, -4.012], [-4.012, 0.0, -2.006], [-6.018, 1.294, -2.006], [-8.024, 0.0, -2.006], [-2.006, 1.294, -2.006], [-6.018, 2.846, 0.0], [-2.006, 2.846, 0.0], [-4.012, 4.398, 0.0], [-8.024, 4.398, 0.0], [-4.012, 0.0, 2.006], [-6.018, 1.294, 2.006], [-8.024, 0.0, 2.006], [-2.006, 1.294, 2.006], [-6.018, 2.846, 4.012], [-2.006, 2.846, 4.012], [-4.012, 4.398, 4.012], [-8.024, 4.398, 4.012], [-4.012, 0.0, 6.018], [-6.018, 1.294, 6.018], [-8.024, 0.0, 6.018], [-2.006, 1.294, 6.018], [-8.032, 4.367, 7.994], [-4.014, 4.389, 8.024], [-2.019, 2.844, 8.027], [-6.017, 2.837, 8.044], [-0.032, 5.663, 9.96], [-3.985, 5.675, 10.016], [-2.001, 1.319, 10.04], [-6.029, 1.25, 10.039], [-0.04, 4.7, 12.179], [-3.77, 4.664, 12.202], [-6.122, 2.058, 12.449], [-1.936, 2.185, 12.459], [-5.917, 5.033, 12.892], [-4.11, 3.12, 13.784], [-0.388, 0.475, 13.834], [-3.382, 0.213, 14.041], [-7.822, 3.421, 14.055], [-5.918, 1.193, 15.055], [-5.767, 4.474, 15.19], [-1.941, 2.295, 15.213], [-1.736, 4.678, 15.232], [-7.93, 1.796, 16.232], [-3.991, 1.681, 16.262], [-3.758, 4.048, 16.358], [-7.728, 5.133, 16.363], [-6.154, 2.99, 17.214], [-2.167, 0.452, 17.266], [-5.33, 5.877, 17.679], [-1.308, 3.318, 17.695], [-7.768, 1.151, 18.563], [-3.743, 2.333, 18.581], [-3.497, 4.676, 18.696], [-7.505, 4.501, 18.686], [-5.78, 1.67, 19.691], [-1.762, 1.812, 19.695], [-5.516, 4.015, 19.796], [-1.498, 5.158, 19.816], [-7.953, 2.993, 20.676], [-3.944, 0.488, 20.68], [-7.101, 5.853, 21.15], [-3.091, 3.328, 21.161], [-1.526, 1.155, 22.011], [-5.528, 2.329, 22.013], [-5.268, 4.665, 22.131], [-1.255, 4.509, 22.141], [-7.563, 1.673, 23.146], [-3.552, 1.814, 23.161], [-7.288, 4.001, 23.254], [-3.288, 5.178, 23.256], [-1.715, 3.009, 24.107], [-5.73, 0.478, 24.113], [-0.854, 5.854, 24.58], [-4.863, 3.312, 24.608]]}, "structure_relaxed_in_r2scan": {"lattice_angstrom": [[0.0, 5.692, 0.0], [-8.024, 0.0, 0.0], [-0.853, 0.624, 40.184]], "species": ["Rh", "Rh", "Si", "Si", "Si", "Si", "Rh", "Rh", "Rh", "Rh", "Rh", "Rh", "P", "P", "P", "P", "Al", "Al", "In", "In", "P", "P", "Al", "P", "Al", "P", "In", "In", "P", "P", "Al", "P", "Al", "P", "In", "In", "P", "P", "Al", "P", "Al", "P", "In", "In", "P", "P", "Al", "P", "Al", "P", "P", "P", "In", "In", "Al", "Al", "P", "P", "P", "P", "In", "In", "Rh", "Rh", "Rh", "Rh", "Rh", "Rh", "Si", "Rh", "Si", "Si", "Si", "Rh", "Rh", "Rh", "Rh", "Rh", "Rh", "Rh", "Rh", "Si", "Si", "Si", "Si", "Rh", "Rh", "Rh", "Rh", "Rh", "Rh", "Rh", "Rh", "Si", "Si", "Si", "Si", "Rh", "Rh", "Rh", "Rh", "Rh", "Rh"], "cartesian_positions_angstrom": [[-6.476, 1.65, -14.68], [-2.444, 0.596, -14.662], [-2.198, 3.915, -14.578], [-6.2, 4.04, -14.577], [-0.472, 1.032, -13.51], [-4.492, 1.204, -13.513], [-0.198, 3.384, -13.493], [-4.214, 4.584, -13.48], [-6.7, 5.622, -12.41], [-2.675, 2.321, -12.409], [-5.67, 2.721, -11.987], [-1.572, 5.201, -11.956], [-7.744, 3.808, -11.385], [-3.842, 3.958, -11.384], [-2.109, 1.362, -10.305], [-5.954, 1.224, -10.235], [-0.035, 5.81, -10.006], [-3.97, 5.677, -9.779], [-6.064, 2.786, -8.119], [-1.975, 2.807, -8.105], [-8.028, 4.427, -8.036], [-4.021, 4.302, -7.893], [-4.012, 0.0, -6.018], [-6.018, 1.294, -6.018], [-8.024, 0.0, -6.018], [-2.006, 1.294, -6.018], [-6.018, 2.846, -4.012], [-2.006, 2.846, -4.012], [-4.012, 4.398, -4.012], [-8.024, 4.398, -4.012], [-4.012, 0.0, -2.006], [-6.018, 1.294, -2.006], [-8.024, 0.0, -2.006], [-2.006, 1.294, -2.006], [-6.018, 2.846, 0.0], [-2.006, 2.846, 0.0], [-4.012, 4.398, 0.0], [-8.024, 4.398, 0.0], [-4.012, 0.0, 2.006], [-6.018, 1.294, 2.006], [-8.024, 0.0, 2.006], [-2.006, 1.294, 2.006], [-6.018, 2.846, 4.012], [-2.006, 2.846, 4.012], [-4.012, 4.398, 4.012], [-8.024, 4.398, 4.012], [-4.012, 0.0, 6.018], [-6.018, 1.294, 6.018], [-8.024, 0.0, 6.018], [-2.006, 1.294, 6.018], [-8.027, 4.36, 7.988], [-4.011, 4.386, 8.022], [-2.017, 2.844, 8.023], [-6.011, 2.835, 8.046], [-0.03, 5.665, 9.946], [-3.978, 5.685, 10.006], [-1.996, 1.324, 10.039], [-6.03, 1.244, 10.03], [-0.024, 4.702, 12.176], [-3.77, 4.676, 12.214], [-6.107, 2.06, 12.431], [-1.958, 2.156, 12.453], [-5.912, 5.035, 12.913], [-4.126, 3.116, 13.79], [-0.408, 0.479, 13.82], [-3.368, 0.242, 14.057], [-7.828, 3.4, 14.034], [-5.911, 1.206, 15.046], [-5.759, 4.487, 15.202], [-1.937, 2.27, 15.226], [-1.73, 4.655, 15.196], [-7.908, 1.803, 16.224], [-3.996, 1.684, 16.271], [-3.734, 4.069, 16.346], [-7.731, 5.12, 16.33], [-6.14, 3.019, 17.224], [-2.174, 0.424, 17.289], [-5.342, 5.874, 17.669], [-1.316, 3.297, 17.684], [-7.76, 1.189, 18.552], [-3.753, 2.305, 18.578], [-3.506, 4.671, 18.709], [-7.509, 4.5, 18.674], [-5.767, 1.659, 19.694], [-1.751, 1.818, 19.697], [-5.516, 4.036, 19.814], [-1.481, 5.133, 19.816], [-7.955, 3.021, 20.715], [-3.935, 0.457, 20.71], [-7.115, 5.866, 21.161], [-3.099, 3.318, 21.167], [-1.547, 1.181, 22.025], [-5.548, 2.306, 22.017], [-5.279, 4.666, 22.151], [-1.266, 4.512, 22.161], [-7.567, 1.669, 23.154], [-3.559, 1.821, 23.175], [-7.289, 4.036, 23.292], [-3.288, 5.143, 23.292], [-1.71, 3.027, 24.146], [-5.722, 0.47, 24.14], [-0.882, 5.862, 24.602], [-4.894, 3.304, 24.634]]}}], "notes_on_the_results": {"notes": ["in cell 2 the two interfaces together are rich in the semiconductor's anions, as the search could choose among a face's endings and add atoms; a real contact with fewer to draw on could have another barrier", "the search could add or remove atoms at the chemical potentials given, as if from a reservoir, and the interface energy includes what that gained; had the two crystals been their only source, with pure elements left over or the alloy's proportions shifted, the same cells would give 0.80 J/m², or less if those elements reacted in turn"]}, "run_times": ["structure search with the learned potential PET-MAD, 3 runs (100 to 174 atoms): 596 to 1,203 s each on 16 vCPUs (AMD EPYC).", "r²SCAN relaxation in our DFT code, 2 runs (100 to 103 atoms): 88 to 109 s each on 16 vCPUs (AMD EPYC, Intel Xeon).", "r²SCAN single point in our DFT code (100 atoms): 360 s on 16 vCPUs (Intel Xeon).", "r²SCAN single point in our DFT code (103 atoms): 106 s on 16 vCPUs (AMD EPYC)."]}